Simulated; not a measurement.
{"formula": "EuPt2H6", "space_group": "P4/mmm", "property": "relaxed structure and formation energy", "method": {"name": "r²SCAN", "program": "our DFT code", "known_error": "On compounds other than oxides and halides in our tests, it missed measured formation enthalpies by 0.06 eV per atom and volumes by 1.6% on average. Its competing phases and elements may have used any of our builds. Put on one zero, their energies agreed within 0.13 meV per atom in nine of ten, but about one magnetic run in fifty ended in another state."}, "notes": ["A learned potential took the relaxation's first steps, and DFT finished it. No distortion of lower symmetry was looked for, except any that an order of spins or orbitals brings, so the crystal may be unstable against one.", "The values with spin–orbit coupling rest on a further run, with no atom moved and the spins started along c. All the others leave it out. In our tests on six compounds, our DFT code and VASP differed by 0.01 eV per atom on average in the coupling's effect on the formation energy.", "The hull is built from a list of measured and predicted phases of these elements, in the same method. Most of those were relaxed by a learned potential and then loosely by DFT, which in a few left the potential's cell as it was.", "In our tests the cohesive energies of 22 transition metals missed by 0.4 eV per atom on average, and a compound carries its elements' errors in proportion.", "The states at the Fermi level are averaged over about 0.1 eV.", "The formation energy leaves out zero-point energy, which matters with so much hydrogen.", "A label such as H1 counts that element's sites, in the structure's order.", "The formation energy is relative to distorted bcc Eu (antiferromagnetic in r²SCAN), fcc Pt and H₂ molecules.", "Our list of phases has no other structure of this formula, so none was compared.", "r²SCAN puts Eu's filled 4f levels too high, which narrows the gap of a compound of divalent Eu or closes it, and its volume can be 5% too small.", "r²SCAN can choose the wrong magnetic order in a metal."], "values": {"formation_energy_eV_per_atom": -0.38, "energy_above_hull_meV_per_atom": 61, "cohesive_energy_eV_per_atom": 3.44, "band_gap_eV": 0.0, "states_at_fermi_level_per_eV_per_atom": 0.27, "unenhanced_sommerfeld_coefficient_mJ_per_K2_per_mol_of_atoms": 0.64, "density_g_per_cm3": 9.57, "volume_Å3_per_atom": 10.57, "magnetic_order": "antiferromagnetic", "kind_of_order_is_decided_in_this_method": true, "net_moment_μB_per_formula_unit": 0.0, "formation_energy_with_spin_orbit_eV_per_atom": -0.368, "band_gap_with_spin_orbit_eV": 0.0, "states_at_fermi_level_with_spin_orbit_per_eV_per_atom": 0.34, "dimensions_of_bonding": 3, "is_polar": false, "nearest_neighbours_Å": {"Pt–H": 1.71, "Eu–H": 2.59}, "neighbours": {"Eu": "12 H (4 at 2.59 and 8 at 2.62 Å), 8 Pt at 3.17 Å and 4 Eu at 3.67 Å [EuH₁₂ cuboctahedron]", "Pt": "6 H (1 at 1.71, 1 at 1.82 and 4 at 1.83 Å) and 4 Eu at 3.17 Å [PtH₆ octahedron]", "H1": "2 Pt at 1.82 Å (180° apart) and 4 Eu at 2.59 Å", "H2": "2 Pt at 1.71 Å (180° apart)", "H3": "2 Pt at 1.83 Å (177° apart) and 2 Eu at 2.62 Å"}, "shortest_distances_of_other_pairs_Å": {"Pt–Pt": 3.43}, "lowest_mixture_of_other_formulas": [{"formula": "EuPtH6", "space_group": "R-3m", "share_of_atoms": 0.667, "formation_energy_eV_per_atom": -0.495, "structure_is_by_analogy": true}, {"formula": "EuPt5", "space_group": "P6/mmm", "share_of_atoms": 0.167, "formation_energy_eV_per_atom": -0.664, "structure_is_by_analogy": true}, {"formula": "H2", "share_of_atoms": 0.167}], "energy_above_that_mixture_meV_per_atom": 61}, "structure": {"cell": {"a": 3.666, "c": 7.076}, "sites": [["Eu", "1a", 0, 0, 0], ["Pt", "2h", 0.5, 0.5, 0.2579], ["H", "1c", 0.5, 0.5, 0], ["H", "1d", 0.5, 0.5, 0.5], ["H", "4i", 0, 0.5, 0.2646]], "relaxed_in": "r²SCAN", "before_relaxation": {"source": "a calculated one, made by putting other elements into a structure from the Materials Project or the Crystallography Open Database and relaxing it with the learned potential PET-OMat", "space_group": "P4/mmm", "cell": {"a": 3.685, "c": 7.19}, "sites": [["Eu", "1a", 0, 0, 0], ["Pt", "2h", 0.5, 0.5, 0.2569], ["H", "1c", 0.5, 0.5, 0], ["H", "1d", 0.5, 0.5, 0.5], ["H", "4i", 0, 0.5, 0.263]]}}, "notes_on_the_results": {"notes": ["Through its 12 H, Eu shares faces with 4 Eu and 8 Pt, and corners with 4 Eu. Through its 6 H, Pt shares faces with 4 Eu, and corners with 6 Pt (Pt–H–Pt 177 to 180°).", "Its electrons could fill whole bands, but these overlap the next by at least 0.96 eV."]}, "run_times": {"relaxation_and_ground_state": ["Our DFT code, r²SCAN single point, 10 runs (spin-polarised): from 6 s (9 atoms, 100 k-points) to 17 s (9 atoms, 968 k-points) on 4 vCPUs, summing to 2.0 min.", "Our DFT code, r²SCAN single point, 3 runs (18 atoms, spin-polarised): from 8 s (192 k-points, light settings) to 14 s (250 k-points, light settings) on 16 vCPUs (Intel Xeon), summing to 35 s.", "Our DFT code, r²SCAN relaxation, 4 runs (spin-polarised): from 9 s (9 atoms, 384 k-points, 6 steps) to 21 s (18 atoms, 512 k-points, 5 steps) on 16 vCPUs (Intel Xeon), summing to 57 s.", "Our DFT code, r²SCAN single point with band energies (18 atoms, 512 k-points, bands at 128 k-points, spin-polarised): 17 s on 16 vCPUs (Intel Xeon).", "Our DFT code, r²SCAN single point with density of states (18 atoms, 147 k-points, 1,176-point k-mesh for the density of states, spin-polarised): 17 s on 16 vCPUs (Intel Xeon).", "Our DFT code, r²SCAN+SOC single point with density of states (18 atoms, 147 k-points, 1,176-point k-mesh for the density of states): 34 s on 16 vCPUs (Intel Xeon).", "Together these used 51 vCPU-minutes."]}}